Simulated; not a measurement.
{"formula": "ScAlO3", "space_group": "Pnma", "property": "pair of antisites", "of": {"defect": "Al and Sc on each other's sites", "charge": 0}, "method": {"name": "r²SCAN supercell, relaxed in a fixed cell", "program": "dft", "known_error": "It wasn't checked against measurement; in seven tests a larger cell changed it by up to 0.34 eV, and may change it by more where the two atoms aren't neighbours or leave their sites."}, "notes": ["Two nearby atoms of unlike elements, from among Al and Sc, were exchanged in a supercell of 120 atoms that repeats every 10.2 Å, and all atoms were relaxed in the fixed cell.", "Only the neutral defect was calculated, though in a crystal with a gap a charged one may cost less.", "The remaining notes are on the crystal's structure and ground state.", "The gap in r²SCAN is typically 20 to 30% too narrow, by our tests."], "values": {"energy_to_exchange_two_nearby_atoms_eV": 2.11}, "structure": {"cell": {"a": 5.223, "b": 7.211, "c": 4.929}, "sites": [["Sc", "4c", 0.0695, 0.25, 0.4784], ["Al", "4a", 0, 0, 0], ["O", "4c", 0.4555, 0.25, 0.6208], ["O", "8d", 0.1947, 0.5617, 0.6915]], "relaxed_in": "r²SCAN", "starting_structure": "a measured one from the Crystallography Open Database"}, "ground_state": {"method": "r²SCAN", "program": "dft", "energy_above_hull_meV_per_atom": 15, "magnetic_order": "none"}, "notes_on_the_results": {"notes": ["The cheapest pair is Al–Sc (2.88 Å), whose exchange takes 2.11 eV.", "The mean distance to the atoms that were nearest to each site goes from 1.90 to 2.04 Å with Sc on Al's site (6 O) and from 2.10 to 1.87 Å with Al on Sc's site (4 O, which end at 1.79 to 1.95 Å). The distances that shorten by 0.4 Å or more, to under 3.6 Å, are 2 O–O from 3.97 to 3.44 Å.", "The crystal's gap in r²SCAN is 5.19 eV, and the swap leaves no level deep in it, and no free electrons or holes. Its empty levels lie down to about 0.2 eV under the conduction band.", "A learned potential (PET-OMat) gave DFT its first guesses, and found no other low minimum by pushing the atoms around this pair, leaving aside any in which it goes back. Also relaxed: Al–Sc (2.99 Å), 0.06 eV higher; Al–Sc (3.16 Å), 0.10 eV higher."]}, "run_times": {"this_property": ["The learned potential PET-OMat, relaxations of a supercell with an antisite pair (120 atoms, 3 defect positions): 1.7 min on 16 vCPUs (AMD EPYC).", "r²SCAN relaxation in a fixed cell, 4 runs (120 atoms, 9 k-points): from 33 s (4 steps) to 60 s (5 steps) on 16 vCPUs (AMD EPYC), summing to 3.0 min.", "r²SCAN single point, 10 runs: from 9 s (20 atoms, 108 k-points) to 69 s (120 atoms, 9 k-points, spin-polarised) on 16 vCPUs (AMD EPYC), summing to 8.8 min.", "r²SCAN single point (20 atoms, 54 k-points): 10 s on 4 vCPUs (AMD EPYC).", "Together these used 3.6 vCPU-hours.", "Its runs, timed or not, include those on the perfect crystal."]}}